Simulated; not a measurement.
{"molecule": "C2H5Cl", "what": "The cross section and rate for the ionisation of chloroethane by electrons, with its polarisability, in the gas", "formula": "C2H5Cl", "smiles": "CCCl", "about": "Each species is calculated as one molecule in vacuum, in its lowest form found. Molecules are chosen to fill series, and some have never been made.", "series": ["The ions of chloroethanes, in the gas", "The ions of ethyl halides, in the gas"], "method": {"structure": "The lowest form found of the neutral, a singlet, from starts that the learned potential OrbMol-v2 proposed. It was relaxed in ωB97X-D3(BJ), in PySCF.", "cross_section": "The binary-encounter-Bethe (BEB) model of Kim and Rudd (Phys. Rev. A 50, 3954), a formula with no fitted constant, on the binding and kinetic energies of Hartree–Fock orbitals from PySCF 2.15.1. Those are in def2-TZVP. The level with the largest share (95%) of the orbital that ωB97X-D3(BJ)'s ion lacks is moved to ωB97M-V's vertical ionisation energy, as is any that lies above that, and the others keep Hartree–Fock's energies, which are often too deep. The rates depend strongly on those levels, so they're rougher than the peak. It's the total over all the ions that a collision gives, but leaves out excitation followed by autoionisation. Orbitals of like energies are listed together. Atoms beyond Ne have that basis uncontracted, and SBKJC core potentials, after Huo and Kim (Chem. Phys. Lett. 319, 576). Ionisation from those cores is left out.", "on_G₀W₀'s_levels": "The same sum, on ωB97X-D3(BJ)'s orbitals in that basis, with their binding energies from PySCF's G₀W₀ (density-fitted, by analytic continuation), and with no level moved. Each estimates a band of the photoelectron spectrum, without spin–orbit coupling, though beyond about 20 eV a real band often breaks up into satellites. Levels that DFT puts deeper than 40 eV only keep DFT's energies, and are marked so. A level's make-up is Löwdin's, in the free atoms' orbitals.", "dipole_and_polarisability": "ωB97M-V without its VV10 term, in PySCF, with all electrons in x2c-TZVPPall and diffuse functions. The polarisability is the electronic part alone, from the dipole in small static fields."}, "checks_against_measurements": ["On 13 measured peak cross sections of main-group molecules (etchants, CO2 and halides of Si, Ga, Ge and Sn), BEB on Hartree–Fock's levels is off by a mean of 1.54 Å² (20.6%), and it misses the limits that were set beforehand (20% in values, 50% in their differences, and 85% of those with the right sign). Its mean signed error is -9.8%, and its largest is 3.71 Å². Its differences between related molecules are 38% off, and 10 of the 11 that are clearly not zero have the right sign. On those 13, BEB on G₀W₀'s levels is off by 22.7%, and misses the limits too. On 7 more (alcohols, oxides of nitrogen and C2H2), which are too few to judge, the two are off by 12.5% and 20.6%, or 16.1% and 19.5% with a rough value for SiMe4.", "The rates, and the cross sections away from the peak, aren't checked.", "On 240 measured photoelectron bands up to 20 eV, of 50 small closed-shell molecules with no metal (matched in order), G₀W₀ is off by a mean of 0.24 eV (1.6%) and at most 1.0 eV, which passes the limit of 3% that was set beforehand. On 58 measured first bands of closed shells, many with heavy atoms, G₀W₀ is off by a mean of 0.15 eV (1.3%) and at most 0.5 eV, which passes the limit of 3% that was set beforehand. Radicals' aren't checked.", "On 16 measured polarisabilities (of hydrides, halides, three metallocenes and OsO4), ωB97M-V is off by a mean of 0.31 Å³ (3.6%), which passes the limit of 6% that was set beforehand, as do its trends. Its mean signed error is -2.2%, and its largest is 0.93 Å³. Its differences between related molecules are 11% off, and 23 of the 23 that are clearly not zero have the right sign."], "vertical_ionisation_energy_eV": {"ωB97M-V": 11.0, "PBE0-D3(BJ)": 10.87, "r²SCAN-D4": 10.77, "B2GP-PLYP-D3(BJ)": 11.02, "CCSD(T)": 11.11}, "Hartree–Fock_orbitals_[binding_eV,kinetic_eV,electrons]": [[11.7, 26.0, 4, "moved to the ionisation energy"], [13.8, 28.2, 2], [14.4, 27.7, 2], [15.2, 30.8, 2], [16.6, 25.3, 2], [17.7, 24.3, 2], [22.9, 32.6, 2], [27.2, 30.1, 2], [30.9, 22.1, 2], [306.5, 435.9, 4]], "BEB_cross_section_Å²": {"12 eV": 0.236, "15 eV": 1.06, "20 eV": 3.03, "30 eV": 5.93, "50 eV": 8.34, "70 eV": 8.82, "100 eV": 8.54, "200 eV": 6.68, "500 eV": 3.87, "1000 eV": 2.33}, "its_peak": {"eV": 72, "Å²": 8.83}, "BEB_rate_coefficient_for_Maxwellian_electrons_m³_per_s": {"kT = 2 eV": {"value": 1.6e-16, "with_the_methods'_highest_and_lowest_ionisation_energies": [1.5e-16, 1.8e-16]}, "kT = 3 eV": {"value": 1.5e-15, "with_the_methods'_highest_and_lowest_ionisation_energies": [1.4e-15, 1.6e-15]}, "kT = 5 eV": {"value": 1.1e-14, "with_the_methods'_highest_and_lowest_ionisation_energies": [1e-14, 1.1e-14]}, "kT = 10 eV": {"value": 5.9e-14, "with_the_methods'_highest_and_lowest_ionisation_energies": [5.8e-14, 6e-14]}}, "on_G₀W₀'s_levels": {"G₀W₀_levels_[binding_eV,kinetic_eV,electrons,make-up]": [[11.2, 26.3, 4, "87% Cl 3p"], [13.4, 28.8, 2, "38% C 2p, 33% Cl 3p"], [13.7, 28.1, 2, "50% C 2p, 40% H 1s"], [14.4, 31.5, 2, "67% C 2p"], [15.8, 25.6, 2, "52% C 2p, 20% H 1s"], [16.6, 24.6, 2, "63% C 2p, 27% H 1s"], [20.7, 33.4, 2, "32% C 2s, 32% H 1s"], [23.9, 31.0, 2, "38% C 2s, 26% Cl 3s"], [26.8, 22.3, 2, "49% Cl 3s, 29% C 2s"], [280.4, 435.5, 4, "99% C 1s", "DFT's"]], "BEB_cross_section_Å²": {"12 eV": 0.176, "15 eV": 1.08, "20 eV": 3.24, "30 eV": 6.39, "50 eV": 8.92, "70 eV": 9.39, "100 eV": 9.06, "200 eV": 7.06, "500 eV": 4.07, "1000 eV": 2.45}, "its_peak": {"eV": 72, "Å²": 9.4}, "BEB_rate_coefficient_for_Maxwellian_electrons_m³_per_s": {"kT = 2 eV": 1.5e-16, "kT = 3 eV": 1.5e-15, "kT = 5 eV": 1.1e-14, "kT = 10 eV": 6.3e-14}, "agreement": "Its first level, at 11.20 eV, is 2% above ωB97M-V's vertical ionisation energy without its spin–orbit shift. Its peak is 6% above that on Hartree–Fock's levels, and its rate at kT = 3 eV is 2% above theirs."}, "in_ωB97M-V": {"dipole_moment_D": 2.08, "mean_polarisability_Å³": 6.29}, "atoms_in_ωB97X-D3(BJ)_Å": "C 0.000 0.000 0.000; C -1.511 0.114 -0.020; Cl -2.028 1.826 -0.071; H 0.415 0.500 0.877; H 0.435 0.452 -0.893; H 0.288 -1.055 0.032; H -1.961 -0.318 0.873; H -1.941 -0.365 -0.899", "run_times": ["ωB97X-D3(BJ) relaxations of a neutral species, with its vibrations, and its single points in four functionals and with spin–orbit coupling, and its ions at that structure, its Hartree–Fock orbitals and its dipole in small fields, in PySCF (8 atoms): 155 s on 4 vCPUs (AMD EPYC).", "ωB97X-D3(BJ) single points of a neutral and its cation, with the neutral's Hartree–Fock orbitals and G0W0 levels, in PySCF (8 atoms): 20 s on 4 vCPUs (AMD EPYC)."]}